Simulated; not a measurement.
{"formula": "TaSn2", "space_group": "Fddd", "property": "surface energy and work function", "of": {"face": "(0 0 1)", "termination": "half a plane of Sn, with Sn at 1.57 Å beneath it as cut"}, "method": {"name": "r²SCAN on a slab", "program": "dft", "known_error": "In our r²SCAN tests, work functions were 0.2 eV too low on average and up to 0.7 (37 faces of 16 crystals), and five elements' mean surface energies within 21% of measurement; compounds' are untested."}, "notes": ["The surface stress is rough: in our test on one face of a metal, it went from 0.8 to 1.9 N/m with the mesh and the thickness.", "The cut leaves half of one plane on each side, and a face that ends in a whole plane can have very different values.", "The cut breaks 43.1 Sn–Sn (3.13 to 3.64 Å) and 14.4 Ta–Sn (2.87 to 2.96 Å) bonds per nm², for the two new faces together.", "The slab is bare and stoichiometric. A learned potential (PET-OMat) chose its cut and starting positions, from which r²SCAN relaxed it. A reconstruction may have been missed, and no other thickness was tried.", "The values leave out spin–orbit coupling.", "The remaining notes are on the crystal's structure and ground state.", "r²SCAN puts grey tin, the reference for Sn, about 0.1 eV per atom too far below white tin, the metal (against the real difference in Mehl et al., arXiv:2010.07168). So a metal's formation energy can be about 0.1 eV too high for each Sn atom, as our fit to measured intermetallics also finds, with a wide scatter. That changes its energy above the hull only where elemental Sn is a competing phase."], "caution": "Some of these results are doubtful; see the notes after them.", "structure": {"origin_choice": 2, "cell": {"a": 5.68, "b": 9.809, "c": 19.26}, "sites": [["Ta", "16g", 0.125, 0.125, 0.2526], ["Sn", "16f", 0.125, 0.2928, 0.125], ["Sn", "16g", 0.125, 0.125, 0.5436]], "relaxed_in": "r²SCAN", "starting_structure": "a measured one from the Crystallography Open Database", "slab": {"atoms": 24, "thickness_A": 19.3, "surface_cell": {"a": 5.68, "b": 5.67, "gamma": 59.9}}}, "values": {"surface_energy_J_per_m2": 1.13, "work_function_eV": 4.35, "tensile_surface_stress_averaged_over_directions_N_per_m": 2.6, "outer_atoms_move_out_from_slab_middle_A": {"Sn": -0.48}}, "ground_state": {"method": "r²SCAN", "program": "dft", "energy_above_hull_meV_per_atom": 47, "magnetic_order": "none"}, "notes_on_the_results": {"notes": ["Relaxing moves Sn atoms by up to 1.6 Å, so the values are of a face that has rearranged, and may no longer end as it was cut.", "Another cut of this face gives 1.13 J/m², as the mean of its two sides."]}, "run_times": {"this_property": ["The learned potential PET-OMat, first guess at the structure, which DFT may not use (12 atoms): 10 s on 4 vCPUs (AMD EPYC).", "The learned potential PET-OMat, screening and relaxations of candidate slabs, 3 runs (at most 112 atoms): from 32 s (1 face) to 3.0 min (14 faces) on 16 vCPUs, summing to 5.3 min.", "r²SCAN relaxation in a fixed cell, 6 runs (cell with vacuum): from 3.1 min (36 atoms, 28 k-points, 5 steps) to 15 min (36 atoms, 28 k-points, 6 steps) on 16 vCPUs, summing to 47 min.", "r²SCAN single point, 9 runs: from 37 s (12 atoms, 750 k-points) to 7.2 min (36 atoms, 60 k-points, cell with vacuum) on 16 vCPUs, summing to 17 min.", "Together these used 18 vCPU-hours.", "These runs were for 6 cuts of its faces together."]}}